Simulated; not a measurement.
{"formula": "La2CuRhO6", "space_group": "P-1", "property": "Bader charges", "method": {"name": "r²SCAN+U (U = 3 eV on Cu), with Bader's analysis of the density", "program": "our DFT code", "known_error": "In our tests on over 100 crystals, our DFT code's and VASP's mean charges of an element differed by 0.01 e in the median, and by about 0.3 e at most, in perchlorates, where our DFT code's match a calculation with all the electrons."}, "notes": ["A Bader charge is not an oxidation state: in a salt it's usually smaller, and in an alloy it also counts how the atoms share the space.", "Our own script averages the atoms' charges, and gives any maximum of the density on a bond between two like atoms of a non-metal or metalloid to those atoms.", "Electrons between the atoms, as in an electride, count as an atom's unless the density has a maximum there.", "The remaining notes are on the crystal's structure and ground state.", "r²SCAN+U can choose the wrong magnetic order, or give one to a crystal that really has none.", "With a U, an order of the d orbitals can distort a crystal far more than it really does."], "caution": "The crystal's structure or ground state is in some doubt; see the notes after the results.", "values": {"mean_charges_e": {"La": 2.17, "Cu": 1.22, "Rh": 1.55, "O": -1.18}, "mean_basin_volumes_Å3": {"La": 17.4, "Cu": 8.7, "Rh": 10.7, "O": 11.7}}, "structure": {"cell": {"a": 5.592, "b": 5.754, "c": 7.746, "alpha": 89.8, "beta": 89.98, "gamma": 87.17}, "sites": [["La", "2i", 0.0071, 0.5578, 0.2505], ["La", "2i", 0.4864, 0.0549, 0.2521], ["Cu", "1a", 0, 0, 0], ["Cu", "1h", 0.5, 0.5, 0.5], ["Rh", "1b", 0, 0, 0.5], ["Rh", "1e", 0.5, 0.5, 0], ["O", "2i", 0.0874, 0.0187, 0.7524], ["O", "2i", 0.1814, 0.2786, 0.4548], ["O", "2i", 0.2194, 0.312, 0.0438], ["O", "2i", 0.2979, 0.7917, 0.0488], ["O", "2i", 0.3036, 0.7978, 0.4542], ["O", "2i", 0.4102, 0.5252, 0.7457]], "relaxed_in": "r²SCAN+U (U = 3 eV on Cu)", "starting_structure": "a calculated one from the Materials Project"}, "ground_state": {"method": "r²SCAN+U", "program": "our DFT code", "energy_above_hull_meV_per_atom": 5, "magnetic_order": "ferromagnetic"}, "notes_on_the_results": {"notes": ["The remaining notes are on the crystal's structure and ground state.", "The crystal's relaxation began in space group P2_1/c with 20 atoms in the primitive cell, and didn't keep that symmetry.", "The crystal comes out as a metal with its U, which suits insulators: a U favours moments, and an order of charges or orbitals that would open a gap can be missed.", "The ground state leaves out spin–orbit coupling, which is strong on Rh, and can change or remove the moments, and with them the order and any gap."]}, "run_times": {"this_property": ["Our DFT code, r²SCAN+U single point with Bader charges (80 atoms, 100 k-points, spin-polarised): 17 min on 32 vCPUs (Intel Xeon)."]}}